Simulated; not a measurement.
{"step": "Si• + H₂O → Si–OH + H", "site": "a dangling bond on Si, backed by two Si and one O", "place": "0.6 Å into the Si from interface 2, the lower (001) face of Si under Al₂O₃", "stack": "Al₂O₃ on Si(001)", "series": ["a molecule that passivates one dangling bond and frees an H atom (at H120, a dangling bond on Si, backed by two Si and one O) in a stack of Al₂O₃ on Si(001), by the molecule", "the step X• + H₂O → X–OH + H (X is the site's own atom), at the dangling bonds in a stack of Al₂O₃ on Si(001)"], "model": "The clean cell has 255 atoms and is 10.9 × 10.9 Å in the plane. It repeats 17 Å of Si and 15 Å of amorphous Al₂O₃, with no vacuum. The cell is a periodic stack of 17 Å of Si(001), at its own r²SCAN lattice in the plane, and 15 Å of amorphous Al₂O₃, of about 3.2 g/cm³. The channel's two faces have 24 Si–O and 4 Si–H bonds, and 2 Si–Si between their own atoms. The film has just enough oxygen to close every shell. The learned potentials NEP89 and PET-MAD melted the film and cooled it over about 110 ps, with restraints that kept the faces' chosen bonds, the layers and a small dipole, and kept it from crystallising. It was chosen from several such quenches for a clean gap and a weak field in the channel, in r²SCAN. r²SCAN made and undid 12 defects in it, to let it settle, and relaxed its atoms and its period. A real interface has many local structures, and this is only one model. The disorder of so small a cell leaves a built-in field of about 0.7 V/nm in the film, in HSE06, which shifts its levels with depth.", "method": "Plane-wave PAW DFT in our DFT code, with waves that fade out about a cutoff of 510 eV and end at 561, the one k-point (¼, ¼, ¼) and 0.01 eV of Gaussian smearing. A model of springs sketched routes for this step, with its possible partners and the sides from which they meet. PET-MAD and another learned potential followed those, and proposed 8 routes. The meta-GGA r²SCAN took a single point at each one's top, and relaxed the ends of the lowest 5, with all atoms free in a fixed lattice. It ran a climbing-image nudged elastic band of five inner images on 3 of them, and the one with about the lowest top is given, with a preference for the named bonds and for low ends. That path dipped under an end, so it was run again from the dip. The screened hybrid HSE06 then relaxed that route's ends and band again. The values in the double range-separated hybrid HISS and the long-range corrected hybrid LC-ωPBE are single points on HSE06's structures. The values in r²SCAN+rVV10 and the GGA RPBE are single points on r²SCAN's structures. The periodic images of each stage's fitted dipole are removed by this study's own model of layered dielectrics. Every functional's start, top and end were solved with a search for lower electronic states. This is one step at one site of one model, and another mechanism can be lower. The energies have no vibrations, tunnelling or temperature.", "known_errors": "Against 10 measured activation energies of H₂'s reaction with dangling bonds and of the H's loss, with zero-point terms, HSE06 was 0.35 eV off on average (16% of their size). That missed our marks, but beat predicting no change between like cases. The others' mean misses were: HISS 0.36 eV (17%), r²SCAN 0.39 eV (18%). At the Si and Ge of a channel, its barriers counted from H₂ in the gas were on average 0.33 eV too low (21%), and its energies to free an H atom 0.48 eV too high (18%). Some of the measured barriers count from H₂ dissolved in the oxide, which could move that first error by 0.1 eV (6%) either way. Those are all in Si, SiGe, SiC or SiO₂, and no other material's, passivant's or step's energy was checked. In 162 cases drawn at random, a wider search from another seed found a top over 0.1 eV lower in r²SCAN for 11, by up to 1.05 eV (65% of its barrier). In 124 cases, VASP's r²SCAN barrier on the same structures differed by 0.01 eV on average (0.9%). A site alone was relaxed once from the clean stack's structure, with no search for lower forms. ", "notes": ["In HSE06 the molecule starts bonded to Al145, 0.89 eV under the separated parts, so the barrier from the start includes freeing it from there.", "In HSE06 and r²SCAN the H that is given off ends bonded to Si5, and not as a free atom.", "In HSE06 the program warned that an end may lie above its minimum, which would make the barrier from it too low.", "The two paths differ in whether O227–Al253 changes, so some of the functionals' spread may come from that.", "In HSE06, HISS, LC-ωPBE, r²SCAN, r²SCAN+rVV10 and RPBE the end has spin or a change of bonds elsewhere in the stack. Its energy then depends on this thin cell, so no barrier or reaction energy uses it."], "conventions": "The reaction energy is the end's less the start's. Each is this route's own local minimum, with the reactants or the products side by side, and their lowest form can lie well under it. Atoms keep their numbers in the clean stack, but for added ones and the site's own H, which follow those, and z runs across the layers. Each near atom is given in one periodic image, so a bond may cross the cell's edge. An IAO charge is an atom's charge in our DFT code's intrinsic atomic orbitals.", "bonds_in_HSE06": {"broken": ["Si5–Si8", "Al145–O256", "O227–Al253", "O256–H258"], "formed": ["Si2–O256", "Si5–H258"]}, "barrier_eV": {"HSE06": 1.66, "HISS": 1.82, "LC-ωPBE": 1.83, "r²SCAN": 1.58, "r²SCAN+rVV10": 1.56, "RPBE": 1.41}, "eV over the neutral dangling bond alone and H₂O in the gas": {"start": {"HSE06": -0.89, "HISS": -0.96, "LC-ωPBE": -0.93, "r²SCAN": -1.1, "r²SCAN+rVV10": -1.31, "RPBE": -0.32}, "top": {"HSE06": 0.77, "HISS": 0.86, "LC-ωPBE": 0.9, "r²SCAN": 0.47, "r²SCAN+rVV10": 0.25, "RPBE": 1.09}}, "agreement_of_the_functionals": {"spread_of_the_barrier": "0.42 eV, or 25% of HSE06's barrier"}, "paths": {"HSE06": {"distance_along_it_angstrom": [0.0, 1.83, 3.56, 5.56, 7.31, 8.5, 10.03], "uncorrected_energy_eV": [0.0, 0.15, 0.02, 0.82, 1.04, 1.66, 0.25], "lengths_angstrom": {"Si2–O256": [3.07, 3.16, 3.06, 2.78, 1.94, 1.81, 1.68], "Si5–Si8": [2.38, 2.39, 2.39, 2.39, 2.4, 2.49, 3.54], "Si5–H258": [3.24, 3.01, 2.47, 2.53, 2.95, 2.24, 1.49], "Al145–O256": [1.91, 1.89, 1.86, 2.34, 3.19, 3.11, 2.84], "O227–Al253": [2.23, 2.19, 2.18, 2.27, 2.45, 2.31, 2.57], "O256–H258": [0.99, 0.99, 1.0, 0.99, 0.98, 1.21, 2.32]}}, "r²SCAN": {"distance_along_it_angstrom": [0.0, 1.58, 3.03, 5.28, 6.96, 8.04, 9.64], "uncorrected_energy_eV": [0.0, 0.17, -0.02, 0.7, 1.06, 1.58, 0.07], "lengths_angstrom": {"Si2–O256": [3.05, 3.17, 3.09, 2.79, 2.01, 1.81, 1.69], "Si5–Si8": [2.39, 2.39, 2.39, 2.4, 2.41, 2.49, 3.59], "Si5–H258": [3.23, 3.05, 2.47, 2.52, 2.89, 2.28, 1.49], "Al145–O256": [1.91, 1.89, 1.87, 2.13, 3.12, 3.1, 2.83], "O256–H258": [1.0, 1.0, 1.01, 1.0, 0.99, 1.22, 2.36]}}}, "hydrogen's_vibrations_in_r²SCAN": {"moving_atoms_with_all_others_held": ["H258"], "harmonic_modes_per_cm": {"start": [821, 1357, 2941], "top": ["1082i", 719, 927], "end": [621, 791, 2131]}, "zero_point_energy_to_add_eV": {"barrier": {"H": -0.215, "D": -0.152}, "reverse_barrier": {"H": -0.118, "D": -0.083}, "reaction_energy": {"H": -0.098, "D": -0.069}}}, "rates": {"about": "Estimates as (kT/h) exp(−barrier/kT), with any zero-point term above, and with no entropy or tunnelling. They are for atoms that already lie as at that end, so the supply of a reactant isn't in them. A barrier under 0.15 eV has none, nor has a path with no top between its ends, or an end that is held or that lies over a dip. The isotope ratio is from the harmonic partition functions of the modes above. An error of 0.1 eV is a factor of 18 at 125 °C, and of 6 at 400 °C.", "forward at 125 °C": {"log10_per_second": {"HSE06": -5.4, "HISS": -7.4, "LC-ωPBE": -7.5, "r²SCAN": -4.4, "r²SCAN+rVV10": -4.1, "RPBE": -2.2}, "spread_in_decades": 5.3, "rate_over_that_with_D_for_every_moving_H": 5.9}, "forward at 400 °C": {"log10_per_second": {"HSE06": 2.3, "HISS": 1.1, "LC-ωPBE": 1.1, "r²SCAN": 2.9, "r²SCAN+rVV10": 3.1, "RPBE": 4.2}, "spread_in_decades": 3.1, "rate_over_that_with_D_for_every_moving_H": 2.8}}, "electrons_in_HSE06": {"gap of Si, eV": 1.13, "start": {"iao_charges": {"O256": -0.7, "H257": 0.39, "H258": 0.39, "Si2": 0.54}, "hirshfeld_spins": {"Si2": 0.52, "Si10": 0.08}, "localised orbitals over the valence edge of Si": [{"eV": 0.06, "spin": "up", "filling": 1.0, "largest_shares": {"Si2": 0.4, "Si10": 0.09}}]}, "top": {"iao_charges": {"O256": -0.67, "H257": 0.41, "H258": 0.18, "Si2": 0.95}, "hirshfeld_spins": {"H258": 0.2, "Si5": 0.18, "O256": 0.12, "Si13": 0.07}, "localised orbitals over the valence edge of Si": [{"eV": 0.76, "spin": "up", "filling": 1.0, "largest_shares": {"H258": 0.27, "Si5": 0.1, "O256": 0.09, "Si13": 0.07}}]}, "end": {"iao_charges": {"O256": -0.78, "H257": 0.41, "H258": -0.17, "Si2": 1.02}, "hirshfeld_spins": {"Si8": 0.56}}}, "ends_in_HSE06": {"start": [{"atom": "O256", "bonds_angstrom": {"H258": 0.995, "H257": 1.001, "Al145": 1.905}, "bond_angles_degrees": [101.2, 107.6, 118.0]}, {"atom": "H257", "bonds_angstrom": {"O256": 1.001}}, {"atom": "H258", "bonds_angstrom": {"O256": 0.995}}, {"atom": "Si2", "bonds_angstrom": {"O116": 1.651, "Si10": 2.328, "Si9": 2.354}, "bond_angles_degrees": [109.2, 109.6, 110.6]}], "end": [{"atom": "O256", "bonds_angstrom": {"H257": 0.962, "Si2": 1.682}, "bond_angles_degrees": [112.7]}, {"atom": "H257", "bonds_angstrom": {"O256": 0.962}}, {"atom": "H258", "bonds_angstrom": {"Si5": 1.491}}, {"atom": "Si2", "bonds_angstrom": {"O116": 1.645, "O256": 1.682, "Si10": 2.324, "Si9": 2.406}, "bond_angles_degrees": [102.4, 103.0, 106.4, 108.4, 112.7, 123.8]}]}, "near_atoms_in_HSE06_angstrom": {"start": {"H258": [-1.32, -1.42, -0.69], "O256": [-0.96, -0.59, -1.12], "H257": [0.02, -0.81, -1.16], "Si5": [1.72, -1.84, 0.32], "O123": [1.37, -1.62, -1.27], "Si2": [-1.87, 1.87, 0.47], "Si13": [2.53, -0.01, 1.65], "Si12": [-0.04, -2.56, 1.79], "O217": [0.18, -0.39, -3.42], "Si9": [-2.94, 0.22, 1.76], "O122": [-1.9, -2.92, -0.54], "Al145": [-1.53, -0.17, -2.88], "Si10": [-0.26, 2.98, 1.72], "O124": [3.13, 1.51, -0.96], "O147": [-2.73, 1.09, -2.2], "Al160": [1.18, -1.85, -3.05], "O116": [-3.0, 2.95, -0.07], "O179": [1.25, 2.08, -3.16], "O125": [1.14, 3.96, -1.11], "Si4": [-1.35, -4.0, 0.56], "O119": [-4.04, -1.22, -1.09], "Al163": [-3.07, -2.62, -1.75], "O176": [-2.57, -1.61, -3.15], "Si7": [0.73, 4.59, 0.3], "Al229": [0.66, 3.71, -2.73], "Si1": [-4.56, -0.88, 0.48], "Si8": [3.42, -3.51, 0.47], "Al253": [-2.43, 2.5, -3.33], "O135": [0.4, -3.21, -3.7], "O165": [-1.02, 3.61, -3.28], "Si20": [-1.65, 4.29, 3.09], "Si3": [-4.21, 4.0, 0.35], "O227": [-2.5, 3.16, -5.47]}, "top, those over 0.1 Å from the start": {"H258": [0.0, 0.0, 0.0], "O256": [-0.59, 0.96, -0.44], "H257": [0.14, 1.55, -0.7], "Si5": [1.49, -1.65, 0.27], "O123": [1.37, -1.72, -1.35], "Si2": [-1.74, 1.81, 0.66], "O217": [0.08, -0.33, -3.37], "O122": [-1.79, -2.95, -0.59], "Al145": [-1.64, -0.13, -3.16], "Si10": [-0.21, 3.03, 1.87], "O116": [-2.82, 2.81, -0.08], "O125": [1.02, 3.78, -1.05], "Si8": [3.28, -3.36, 0.44], "O135": [0.31, -3.14, -3.81], "Si3": [-4.05, 3.89, 0.34]}, "end, those over 0.1 Å from the start": {"H258": [-0.03, -0.26, 0.05], "O256": [-0.82, 1.65, -1.01], "H257": [0.13, 1.69, -0.85], "Si5": [1.05, -1.27, 0.23], "O123": [1.46, -1.83, -1.24], "Si2": [-1.72, 1.94, 0.38], "O217": [0.08, -0.37, -3.26], "Si9": [-2.84, 0.22, 1.63], "O122": [-1.79, -2.94, -0.59], "Al145": [-1.65, -0.13, -3.06], "O147": [-2.84, 0.97, -2.2], "Al160": [1.12, -1.87, -2.97], "O116": [-2.9, 2.95, -0.17], "Si8": [3.64, -3.67, 0.42], "Al253": [-2.42, 2.49, -3.12], "O227": [-2.52, 3.21, -5.59]}}, "other_routes_in_r²SCAN": ["Its top lies 1.01 eV under the given one's, and in it Si2–Si10 also breaks and Si2–O147 also forms.", "Its top lies 0.17 eV over the given one's."], "run_times": ["r²SCAN relaxation in our DFT code (255 atoms): 63 s on 16 vCPUs (AMD EPYC).", "r²SCAN single point with a search for lower states in our DFT code, 2 runs (254 to 255 atoms): 123 to 339 s each on 16 vCPUs (AMD EPYC, Intel Xeon).", "sketches of the reaction's routes from a model of springs: 3 s on 2 vCPUs (Intel Xeon).", "searches for saddles and their ends with a learned potential, and not DFT (257 atoms): 78 s on one shared H100.", "r²SCAN single point in our DFT code, 8 runs (257 atoms): 61 to 522 s each on 16 vCPUs (AMD EPYC, AMD EPYC 9755, Intel Xeon).", "r²SCAN relaxation of a reaction's end in our DFT code, 13 runs (254 to 257 atoms): 140 to 865 s each on 16 vCPUs (AMD EPYC, AMD EPYC 9755, Intel Xeon, Intel Xeon 6975P-C).", "search of the reaction's routes with the learned potential PET-MAD (257 atoms): 687 s on 16 vCPUs (Intel Xeon).", "r²SCAN elastic band in our DFT code, 3 runs (257 atoms): 3,371 to 4,312 s each on 16 vCPUs (AMD EPYC).", "r²SCAN relaxation of a reaction's end in our DFT code, 2 runs (257 atoms): 11 to 14 s each on one H100.", "r²SCAN elastic band in our DFT code (257 atoms): 129 s on one H100.", "r²SCAN single point with a search for lower states in our DFT code, 3 runs (257 atoms): 13 to 18 s each on one H100.", "HSE06 relaxation in our DFT code (255 atoms): 289 s on 16 vCPUs (AMD EPYC).", "HSE06 single point with a search for lower states in our DFT code (255 atoms): 433 s on 32 vCPUs (AMD EPYC).", "HSE06 relaxation of a reaction's end in our DFT code, 3 runs (254 to 257 atoms): 20 to 24 s each on one H100.", "HSE06 elastic band in our DFT code (257 atoms): 357 s on one H100.", "HSE06 single point with a search for lower states in our DFT code, 4 runs (254 to 257 atoms): 32 to 53 s each on one H100.", "HISS single point with a search for lower states in our DFT code, 4 runs (254 to 257 atoms): 48 to 69 s each on one H100.", "HISS single point with a search for lower states in our DFT code (255 atoms): 512 s on 32 vCPUs (AMD EPYC).", "RPBE single point with a search for lower states in our DFT code, 4 runs (254 to 257 atoms): 11 to 13 s each on one H100.", "RPBE single point with a search for lower states in our DFT code (255 atoms): 220 s on 16 vCPUs (Intel Xeon).", "r²SCAN+rVV10 single point with a search for lower states in our DFT code, 4 runs (254 to 257 atoms): 13 to 19 s each on one H100.", "r²SCAN+rVV10 single point with a search for lower states in our DFT code (255 atoms): 202 s on 16 vCPUs (Intel Xeon).", "LC-ωPBE single point with a search for lower states in our DFT code, 4 runs (254 to 257 atoms): 69 to 122 s each on one H100.", "LC-ωPBE single point with a search for lower states in our DFT code (255 atoms): 66 s on one H200.", "r²SCAN displacements of hydrogen in our DFT code, 3 runs (257 atoms): 460 to 609 s each on 16 vCPUs (Intel Xeon)."]}